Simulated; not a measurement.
{"formula": "ZrZn2Sn", "space_group": "P4/mmm", "property": "relaxed structure and formation energy", "method": {"name": "r²SCAN", "program": "dft", "known_error": "On alloys and other crystals with few anions or none in our tests, it missed measured formation enthalpies by 0.05 eV per atom and volumes by 1.5% on average. Its competing phases and elements may have used one too. Put on one zero, their energies agreed within 0.13 meV per atom in nine of ten, but about one magnetic run in fifty ended in another state."}, "notes": ["A learned potential took the relaxation's first steps, and DFT finished it. No distortion of lower symmetry was looked for, except any that an order of spins or orbitals brings, so the crystal may be unstable against one.", "The values with spin–orbit coupling rest on a further run, with no atom moved. All the others leave it out.", "The hull is built from a list of measured and predicted phases of these elements, in the same method. Most of those were relaxed by a learned potential and then loosely by DFT, which in a few left the potential's cell as it was.", "In our tests the cohesive energies of 22 transition metals missed by 0.4 eV per atom on average, and a compound carries its elements' errors in proportion.", "The states at the Fermi level are averaged over about 0.1 eV.", "The formation energy is relative to ω-Zr (lower in r²SCAN than its usual form), hcp Zn and grey Sn.", "Our list of phases has no other structure of this formula, so none was compared.", "r²SCAN puts grey tin, the reference for Sn, about 0.1 eV per atom too far below white tin, the metal (against the real difference in Mehl et al., arXiv:2010.07168). So a metal's formation energy can be about 0.1 eV too high for each Sn atom, as our fit to measured intermetallics also finds, with a wide scatter. That changes its energy above the hull only where elemental Sn is a competing phase."], "values": {"formation_energy_eV_per_atom": -0.349, "energy_above_hull_meV_per_atom": 0, "cohesive_energy_eV_per_atom": 3.32, "band_gap_eV": 0.0, "states_at_fermi_level_per_eV_per_atom": 0.26, "unenhanced_sommerfeld_coefficient_mJ_per_K2_per_mol_of_atoms": 0.61, "density_g_per_cm3": 7.8, "volume_Å3_per_atom": 18.13, "magnetic_order": "none", "formation_energy_with_spin_orbit_eV_per_atom": -0.349, "band_gap_with_spin_orbit_eV": 0.0, "states_at_fermi_level_with_spin_orbit_per_eV_per_atom": 0.26, "dimensions_of_bonding": 3, "is_polar": false, "nearest_neighbours_Å": {"Zn–Zn": 2.95, "Zr–Sn": 2.95}, "neighbours": {"Zr": "4 Sn at 2.95 Å and 8 Zn at 2.95 Å [cuboctahedron]", "Zn": "4 Zn at 2.95 Å, 4 Zr at 2.95 Å and 4 Sn at 2.95 Å [cuboctahedron]", "Sn": "4 Zr at 2.95 Å and 8 Zn at 2.95 Å [cuboctahedron]"}, "lowest_mixture_of_other_formulas": [{"formula": "Zr5Zn39", "space_group": "C2/m", "share_of_atoms": 0.564, "formation_energy_eV_per_atom": -0.203, "structure_is_from": "the Materials Project"}, {"formula": "ZrSn2", "space_group": "Fddd", "share_of_atoms": 0.253, "formation_energy_eV_per_atom": -0.434, "structure_is_from": "the Materials Project"}, {"formula": "Zr5Sn4", "space_group": "P6_3/mcm", "share_of_atoms": 0.183, "formation_energy_eV_per_atom": -0.65, "structure_is_from": "the Materials Project"}], "energy_above_that_mixture_meV_per_atom": -5}, "structure": {"cell": {"a": 4.169, "c": 4.171}, "sites": [["Zr", "1a", 0, 0, 0], ["Zn", "2e", 0, 0.5, 0.5], ["Sn", "1c", 0.5, 0.5, 0]], "relaxed_in": "r²SCAN", "before_relaxation": {"source": "a calculated one from the Alexandria database", "space_group": "P4/mmm", "cell": {"a": 4.202, "c": 4.207}, "sites": [["Zr", "1a", 0, 0, 0], ["Zn", "2e", 0, 0.5, 0.5], ["Sn", "1c", 0.5, 0.5, 0]]}}, "notes_on_the_results": {"notes": ["The relaxed crystal is itself among the listed phases, one from Alexandria.", "No lower state came from starting with parallel spins."]}, "run_times": {"relaxation_and_ground_state": ["The learned potential PET-MAD, first guess at the structure, which DFT may not use (4 atoms): 12 s on 4 vCPUs (AMD EPYC).", "r²SCAN single point, 4 runs (4 atoms): from 3 s (128 k-points, spin-polarised) to 14 s (432 k-points, spin-polarised, light settings) on 4 vCPUs, summing to 26 s.", "r²SCAN relaxation (4 atoms, 500 k-points, 4 steps): 6 s on 4 vCPUs (Intel Xeon 6975P-C).", "r²SCAN relaxation (4 atoms, 2,662 k-points, 5 steps): 6 s on 16 vCPUs (AMD EPYC).", "r²SCAN single point with band energies (4 atoms, 588 k-points, bands at 270 k-points): 11 s on 4 vCPUs (Intel Xeon Platinum 8488C).", "r²SCAN single point with density of states (4 atoms, 2,000 k-points): 8 s on 4 vCPUs (Intel Xeon 6975P-C).", "r²SCAN+SOC single point with density of states (4 atoms, 2,000 k-points): 30 s on 4 vCPUs (Intel Xeon 6975P-C).", "Together these used 7.8 vCPU-minutes."]}}